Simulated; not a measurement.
{"formula": "Ba3Bi2MgO9", "space_group": "P-3m1", "property": "vacancy", "of": {"defect": "O vacancy", "charge": 0}, "method": {"name": "r²SCAN supercell, relaxed in a fixed cell", "program": "dft", "known_error": "In 25 pure metals the vacancy's energy was 0.3 eV from the measured one on average and up to 1.1 eV off, and O's in twelve oxides 0.8 eV and up to 1.9; no alloy or metallic compound was checked, and of magnetic compounds only two oxides, whose O vacancies were 0.3 and 0.9 eV too high."}, "notes": ["An element's sites are numbered in the order in which the structure lists them.", "The values leave out spin–orbit coupling."], "caution": "The crystal's structure or ground state is in some doubt; see the notes after the results.", "structure": {"cell": {"a": 5.932, "c": 7.28}, "sites": [["Ba", "1a", 0, 0, 0], ["Ba", "2d", "1/3", "2/3", 0.3409], ["Bi", "2d", "1/3", "2/3", 0.8212], ["Mg", "1b", 0, 0, 0.5], ["O", "3e", 0.5, 0, 0], ["O", "6i", 0.1659, 0.8341, 0.6682]], "relaxed_in": "r²SCAN", "starting_structure": "a calculated one from the Alexandria database"}, "values": {"formation_energy_with_its_atom_put_in_its_element_eV": null, "element_as": null, "change_of_net_moment_muB": null}, "ground_state": {"method": "r²SCAN", "program": "dft", "energy_above_hull_meV_per_atom": 0, "magnetic_order": "none"}, "notes_on_the_results": {"notes": ["Its energy isn't settled. It seems to shift the Fermi level of so small a supercell, which can make its energy far too high. In a supercell of 60 atoms that repeats every 9.4 Å, the calculation gave 1.30 eV for the vacancy on O2, against O₂ molecules. A lone vacancy's energy in this crystal may be very different, so nothing here counts as a value. A learned potential (PET-OMat) gave DFT its first guess.", "The remaining notes are on the crystal's structure and ground state.", "The ground state's bands, in r²SCAN, touch or overlap only slightly, and that functional can close a real gap."]}, "run_times": {"this_property": ["The learned potential PET-OMat, relaxations of a supercell with a vacancy (59 atoms, 2 defect positions): 68 s on 16 vCPUs (AMD EPYC).", "r²SCAN relaxation in a fixed cell, 3 runs (24 k-points): from 37 s (59 atoms, 6 steps) to 66 s (60 atoms, 5 steps) on 16 vCPUs (AMD EPYC), summing to 2.7 min.", "r²SCAN single point, 4 runs: from 19 s (59 atoms, 24 k-points) to 3.2 min (59 atoms, 150 k-points) on 16 vCPUs (AMD EPYC), summing to 5.0 min.", "r²SCAN single point (15 atoms, 96 k-points): 25 s on 4 vCPUs (AMD EPYC).", "Together these used 2.4 vCPU-hours.", "Its runs, timed or not, include those on the perfect crystal, but not any shared ones behind its element's energy."]}}